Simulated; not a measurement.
{"formula": "Ti3MoPd", "space_group": "Cmcm", "property": "plasma frequency and Fermi velocity", "method": {"name": "r²SCAN", "program": "The DFT code and BoltzTraP2 26.3.1", "known_error": "In our tests on 28 metals, its plasma frequencies missed the measured ones by 13% in the median and were mostly too high, most of all in the magnets Fe and FeSn, at 1.7 and 2.6 times the measured."}, "notes": ["BoltzTraP2 interpolated the bands from 572 irreducible k-points. The sums over the Fermi surface are at 300 K, without spin–orbit coupling. The plasma frequency is Drude's, unscreened. All electrons are taken to have one mean free path λ, which isn't calculated. Correlations that make electrons heavier are left out."], "values": {"plasma_frequency_eV": 3.2, "rms_fermi_velocity_1e5_m_per_s": 2.93, "resistivity_times_mean_free_path_1e-16_ohm_m2": 15.0, "lowest_plasma_frequency_eV": 1.99, "highest_plasma_frequency_eV": 3.74, "resistivity_times_mean_free_path_along_best_axis_1e-16_ohm_m2": 11.3, "resistivity_times_mean_free_path_along_worst_axis_1e-16_ohm_m2": 36.4}, "structure": {"cell": {"a": 4.43, "b": 15.926, "c": 4.438}, "sites": [["Ti", "4c", 0, 0.054, 0.25], ["Ti", "4c", 0, 0.2497, 0.25], ["Ti", "4c", 0, 0.4439, 0.25], ["Mo", "4c", 0, 0.8488, 0.25], ["Pd", "4c", 0, 0.6501, 0.25]], "relaxed_in": "r²SCAN", "starting_structure": "a calculated one from the Alexandria database"}, "ground_state": {"method": "r²SCAN", "program": "dft", "energy_above_hull_meV_per_atom": 25, "magnetic_order": "none"}, "notes_on_the_results": {"notes": ["The plasma frequency is 3.74 eV along c, 3.57 along a and 1.99 along b, with a root mean square of 3.20. On their own k-mesh, these sums have 0.72 states per eV and atom at the Fermi level.", "The resistivity times λ is 11.3 × 10⁻¹⁶ Ω m² along c, 11.9 along a and 36.4 along b, with a harmonic mean of 15.0."]}, "run_times": {"this_property": ["r²SCAN single point with band energies, 5 runs (10 atoms, 280 k-points): from 7 s (bands at 112 k-points) to 32 s (bands at 320 k-points) on 16 vCPUs, summing to 82 s.", "BoltzTraP2, band interpolation and Boltzmann transport, 3 runs (10 atoms): from 3 s (9 bands, 112 irreducible k-points) to 5 s (9 bands, 572 irreducible k-points) on 4 vCPUs (Intel Xeon), summing to 12 s.", "Together these used 23 vCPU-minutes."]}}